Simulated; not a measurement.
{"formula": "SrCu2O3", "space_group": "Cmmm", "property": "surface energy and band edges", "of": {"face": "(1 1 1)", "termination": "O, with Cu at 0.42 Å beneath it as cut"}, "method": {"name": "r²SCAN on a slab", "program": "dft", "known_error": "Magnets with a gap are untested, and on ten faces of other crystals ionisation energies were on average 0.8 eV too low in r²SCAN and 0.4 eV off in HSE06, and up to 1.7 and 1.1 too low."}, "notes": ["The slab was started in the crystal's magnetic order, and no other was tried at the face.", "The band edges are the crystal's own, and leave out the face's states in the gap.", "The moments are sizes, for each element's outermost atoms, however deep those lie. Each is within a sphere whose radius is about 0.4 of its atom's shortest bond, so a change in that bond at the face changes the value by that alone.", "The cut breaks 12.9 Sr–O (2.63 Å) and 6.4 Cu–O (1.96 Å) bonds per nm², for the two new faces together.", "The slab's atoms weren't shaken in DFT, so any distortion that orders the orbitals at the face may have been missed. In our tests with a U on six faces whose ions have a choice of orbitals, shaking lowered two surface energies, by 12 and 23%.", "The slab is bare and stoichiometric. A learned potential (PET-OMat) chose its cut and starting positions, from which r²SCAN relaxed it, with its middle held. A reconstruction may have been missed.", "The remaining notes are on the crystal's structure and ground state.", "The measured crystal that matches it was made under high pressure, and may be only metastable at normal pressure.", "r²SCAN can choose the wrong magnetic order, or give one to a crystal that really has none."], "caution": "The crystal's structure or ground state is in some doubt; see the notes after the results.", "values": {"surface_energy_J_per_m2": 0.86, "ionisation_energy_eV": 4.71, "electron_affinity_eV": 3.61, "gap_at_face_eV": 0.69, "filled_surface_states_above_valence_top_eV": 0.11, "empty_surface_states_below_conduction_bottom_eV": 0.3, "tensile_surface_stress_averaged_over_directions_N_per_m": 0.8, "outer_atoms_move_out_from_slab_middle_A": {"O": -0.25}, "moment_within_spheres_of_topmost_atoms_μB": {"Cu": 0.38}, "their_moment_within_spheres_in_the_crystal_μB": {"Cu": 0.51}}, "structure": {"cell": {"a": 3.919, "b": 11.526, "c": 3.505}, "sites": [["Sr", "2a", 0, 0, 0], ["Cu", "4j", 0, 0.3347, 0.5], ["O", "2c", 0.5, 0, 0.5], ["O", "4j", 0, 0.1703, 0.5]], "relaxed_in": "r²SCAN", "starting_structure": "a calculated one from the Materials Project", "slab": {"atoms": 168, "thickness_A": 17.8, "surface_cell": {"a": 5.26, "b": 23.64, "gamma": 88.6}}}, "ground_state": {"method": "r²SCAN", "program": "dft", "energy_above_hull_meV_per_atom": 8, "magnetic_order": "antiferromagnetic"}, "notes_on_the_results": {"notes": ["A calculation of the band edges in HSE06 failed.", "The remaining notes are on the crystal's structure and ground state.", "The crystal's relaxation began in space group Pmmn with 12 atoms in the primitive cell, and ended within 0.03 Å of the higher symmetry of space group Cmmm.", "Without a U, the gap in r²SCAN of a compound with moments on an open d shell can be several times too narrow."]}, "run_times": {"this_property": ["The learned potential PET-OMat, first guess at the structure, which DFT may not use (24 atoms): 8 s on 4 vCPUs (Intel Xeon).", "The learned potential PET-OMat, screening and relaxations of candidate slabs, 4 runs: from 69 s (at most 96 atoms, 1 face) to 4.9 min (at most 181 atoms, 6 faces) on 16 vCPUs, summing to 11 min.", "r²SCAN relaxation in a fixed cell, 8 runs (spin-polarised, cell with vacuum): from 13 min (72 atoms, 6 k-points, 6 steps) to 3.0 h (120 atoms, 8 k-points, 5 steps) on 16 vCPUs, summing to 6.9 h.", "r²SCAN single point, 2 runs (12 k-points, spin-polarised, cell with vacuum): 11 min (120 atoms) and 1.9 h (168 atoms) on 32 vCPUs (AMD EPYC).", "r²SCAN single point, 13 runs (spin-polarised): from 13 s (24 atoms, 42 k-points) to 97 min (120 atoms, 12 k-points, cell with vacuum) on 16 vCPUs, summing to 3.4 h.", "r²SCAN single point with band energies (168 atoms, 12 k-points, bands at 14 k-points, spin-polarised, cell with vacuum): 1.9 h on 32 vCPUs (AMD EPYC).", "r²SCAN single point with band energies (24 atoms, 24 k-points, bands at 1 k-point, spin-polarised): 47 s on 4 vCPUs (Intel Xeon).", "r²SCAN single point with band energies, 3 runs (120 atoms, bands at 17 k-points, spin-polarised, cell with vacuum): from 21 min (6 k-points) to 2.2 h (12 k-points) on 16 vCPUs (AMD EPYC), summing to 3.6 h.", "HSE06 single point with band energies (24 atoms, 24 k-points, bands at 7 k-points, spin-polarised): 7.0 min on 16 vCPUs (AMD EPYC).", "HSE06 single point, out of memory (120 atoms, 4 k-points, spin-polarised, cell with vacuum): 83 s on 16 vCPUs (AMD EPYC).", "HSE06 single point (72 atoms, 4 k-points, spin-polarised, cell with vacuum): 80 min on 32 vCPUs (AMD EPYC).", "HSE06 single point, unfinished, 2 runs (72 atoms, 6 k-points, spin-polarised, cell with vacuum): 6.3 h each on 32 vCPUs (AMD EPYC).", "Together these used 799 vCPU-hours.", "These runs were for 4 cuts of its faces together."]}}